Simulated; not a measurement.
{"formula": "Ag3AuF6", "space_group": "P2_1/c", "property": "electric field gradients and quadrupole couplings", "method": {"name": "r²SCAN", "program": "dft", "known_error": "These runs use's own PAW data, which differ from the ground state's."}, "notes": ["The gradients are for atoms at rest. Vzz is the tensor's principal value of largest size. A coupling is the size of eQVzz/h, for the isotope's tabulated quadrupole moment Q (Stone, IAEA, INDC(NDS)-0833, 2021). A site's number counts its element's sites in the structure's order.", "Spin–orbit coupling is left out, which can move the gradients at and beside Au. In our tests it moved some heavy elements' by next to nothing, and Bi's in Bi₂Se₃ by over half.", "The remaining notes are on the crystal's structure and ground state.", "r²SCAN puts Cu's and Ag's filled d levels too high, so such a compound's gap is typically 1 to 2 eV too narrow, and can close."], "structure": {"cell": {"a": 6.427, "b": 6.038, "c": 8.489, "beta": 114.68}, "sites": [["Ag", "2a", 0, 0, 0], ["Ag", "4e", 0.1921, 0.0727, 0.7272], ["Au", "2d", 0.5, 0, 0.5], ["F", "4e", 0.0834, 0.1893, 0.4147], ["F", "4e", 0.3019, 0.7381, 0.4359], ["F", "4e", 0.4097, 0.0756, 0.2557]], "relaxed_in": "r²SCAN", "starting_structure": "a calculated one from the Alexandria database"}, "values": {"sites": {"Ag1": {"Vzz_1e21_V_per_m2": -12.7, "asymmetry": 0.75}, "Ag2": {"Vzz_1e21_V_per_m2": -5.29, "asymmetry": 0.17}, "Au": {"Vzz_1e21_V_per_m2": -25.3, "asymmetry": 0.08, "Vzz_axis": "at 87° to its shortest bond (to F)", "isotope": "197Au", "quadrupole_coupling_size_MHz": 335, "highest_NQR_line_MHz": 168}, "F1": {"Vzz_1e21_V_per_m2": 4.91, "asymmetry": 0.63}, "F2": {"Vzz_1e21_V_per_m2": 23.0, "asymmetry": 0.09}, "F3": {"Vzz_1e21_V_per_m2": 19.6, "asymmetry": 0.24}}}, "ground_state": {"method": "r²SCAN", "program": "dft", "energy_above_hull_meV_per_atom": 49, "magnetic_order": "none"}, "notes_on_the_results": {"notes": ["Among the atoms of Au, Vzz lies along 2 different directions.", "By Löwdin's projections in the DFT code, Au's d orbitals hold 8.88 electrons, and dxy + dx²−y² − (dxz + dyz)/2 − dz² is −0.84, with z along the axis of Vzz. These counts move charge from anions to cations, so they compare only between sites with like neighbours, and to about 0.03 electron. A positive imbalance makes Vzz more positive, but uneven p orbitals, which aren't counted, often outweigh it.", "The gradient at Au is less sure than the known error says. Those of linear gold(I) were 11 to 38% too small, and those of square-planar gold(III) up to 1.9 mm/s off, most of all where the measured one is near zero."]}, "run_times": {"this_property": ["r²SCAN single point with electric field gradients (20 atoms, 120 k-points): 42 s on 4 vCPUs (Intel Xeon).", "r²SCAN single point (20 atoms, 120 k-points): 17 s on 16 vCPUs (AMD EPYC).", "Together these used 7.3 vCPU-minutes."]}}